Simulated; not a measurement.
{"formula": "CaZnF4", "space_group": "I4_1/amd", "property": "Bader charges", "method": {"name": "r²SCAN, with Bader's analysis of the density", "program": "our DFT code", "known_error": "In our tests on over 100 crystals, our DFT code's and VASP's mean charges of an element differed by 0.01 e in the median, and by about 0.3 e at most, in perchlorates, where our DFT code's match a calculation with all the electrons."}, "notes": ["A Bader charge is not an oxidation state: in a salt it's usually smaller, and in an alloy it also counts how the atoms share the space.", "Our own script averages the atoms' charges, and gives any maximum of the density on a bond between two like atoms of a non-metal or metalloid to those atoms.", "The remaining notes are on the crystal's structure and ground state.", "The gap of a halide in r²SCAN is typically 25 to 35% too narrow, by our tests."], "structure": {"origin_choice": 2, "cell": {"a": 7.161, "c": 6.854}, "sites": [["Ca", "4a", 0, 0.75, 0.125], ["Zn", "4b", 0, 0.25, 0.375], ["F", "16h", 0, 0.0639, 0.1788]], "relaxed_in": "r²SCAN", "starting_structure": "a calculated one from the Alexandria database"}, "values": {"mean_charges_e": {"Ca": 1.71, "Zn": 1.47, "F": -0.8}, "mean_basin_volumes_Å3": {"Ca": 11.4, "Zn": 11.9, "F": 16.1}}, "ground_state": {"method": "r²SCAN", "program": "our DFT code", "energy_above_hull_meV_per_atom": 79, "magnetic_order": "none"}, "notes_on_the_results": {"notes": ["The remaining notes are on the crystal's structure and ground state.", "Another structure of this formula, a measured one (COD 1529060) in space group I4_1/a, lies 66 meV per atom below the crystal."]}, "run_times": {"this_property": ["Our DFT code, r²SCAN single point with Bader charges (12 atoms, 6×6×6 k-mesh): 13 s on 4 vCPUs (AMD EPYC)."]}}